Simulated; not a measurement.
{"formula": "Ba2Pt4SnSb3", "space_group": "P-4m2", "property": "Bader charges", "method": {"name": "r²SCAN, with Bader's analysis of the density", "program": "our DFT code", "known_error": "In our tests on over 100 crystals, our DFT code's and VASP's mean charges of an element differed by 0.01 e in the median, and by about 0.3 e at most, in perchlorates, where our DFT code's match a calculation with all the electrons."}, "notes": ["Sites are numbered by element in the order of the structure's list, and are given only where an element's atoms differ by 0.05 e or more.", "A Bader charge is not an oxidation state: in a salt it's usually smaller, and in an alloy it also counts how the atoms share the space.", "Our own script averages the atoms' charges, and gives any maximum of the density on a bond between two like atoms of a non-metal or metalloid to those atoms.", "Electrons between the atoms, as in an electride, count as an atom's unless the density has a maximum there.", "The values leave out spin–orbit coupling."], "values": {"mean_charges_e": {"Ba": 1.31, "Pt": -1.02, "Sn": 0.54, "Sb": 0.31}, "charges_of_unlike_sites_e": {"Pt1": -0.85, "Pt2": -0.85, "Pt3": -1.19}, "mean_basin_volumes_Å3": {"Ba": 25.2, "Pt": 25.5, "Sn": 21.1, "Sb": 23.0}}, "structure": {"cell": {"a": 4.767, "c": 10.666}, "sites": [["Ba", "2g", 0, 0.5, 0.245], ["Pt", "1a", 0, 0, 0], ["Pt", "1b", 0.5, 0.5, 0], ["Pt", "2g", 0, 0.5, 0.6218], ["Sn", "1c", 0.5, 0.5, 0.5], ["Sb", "1d", 0, 0, 0.5], ["Sb", "2g", 0, 0.5, 0.8771]], "relaxed_in": "r²SCAN", "starting_structure": "a calculated one from the Alexandria database"}, "ground_state": {"method": "r²SCAN", "program": "our DFT code", "energy_above_hull_meV_per_atom": 11, "magnetic_order": "none"}, "run_times": {"this_property": ["Our DFT code, r²SCAN single point with Bader charges (10 atoms, 384 k-points): 50 s on 4 vCPUs (AMD EPYC)."]}}